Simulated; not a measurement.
{"formula": "Sc4MgGa3", "space_group": "R-3m", "property": "magnetic ground state among collinear orders", "method": {"name": "r²SCAN", "program": "dft", "known_error": "On metals with no moment on V to Ni or in an f shell in our tests, it told rightly whether a magnet has a net moment or is an antiferromagnet in 4 of 7, gave moments to 7 of 18 that have no magnetic order, and made weak magnets' moments several times too large. Its competing phases and elements may have used any of our builds. Put on one zero, their energies agreed within 0.13 meV per atom in nine of ten, but about one magnetic run in fifty ended in another state."}, "values": {"magnetic_order": "none", "kind_of_order_is_decided_in_this_method": true, "net_moment_μB_per_formula_unit": 0.0}, "structure": {"cell": {"a": 4.781, "c": 23.568}, "sites": [["Sc", "6c", 0, 0, 0.1301], ["Sc", "6c", 0, 0, 0.382], ["Mg", "3a", 0, 0, 0], ["Ga", "3b", 0, 0, 0.5], ["Ga", "6c", 0, 0, 0.2594]], "relaxed_in": "r²SCAN", "starting_structure": "a calculated one from the Alexandria database"}, "ground_state": {"method": "r²SCAN", "program": "dft", "energy_above_hull_meV_per_atom": 48}, "notes_on_the_results": {"notes": ["No lower state came from starting with parallel or opposed spins."]}}